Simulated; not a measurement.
{"formula": "AgSbF6", "space_group": "Ia-3", "property": "vacancy", "of": {"defect": "Ag vacancy", "charge": 0}, "method": {"name": "r²SCAN supercell, relaxed in a fixed cell", "program": "dft", "known_error": "In 25 pure metals the vacancy's energy was 0.3 eV from the measured one on average and up to 1.1 eV off, and five vacancies other than O's in compounds with a gap were 0.2 to 1.1 eV too low; no alloy or metallic compound was checked, and of magnetic compounds only two oxides, whose O vacancies were 0.3 and 0.9 eV too high."}, "notes": ["It is in a supercell of 128 atoms that repeats every 13.7 Å.", "In the compound the chemical potential of Ag is at most its element's, and wherever it is lower, the vacancy costs less by as much.", "Only the neutral defect was calculated, though in a crystal with a gap a charged one may cost less.", "The values leave out spin–orbit coupling.", "The remaining notes are on the crystal's structure and ground state.", "r²SCAN puts Cu's and Ag's filled d levels too high, so such a compound's gap is typically 1 to 2 eV too narrow, and can close.", "With spin–orbit coupling a gap in r²SCAN is usually too narrow, so it needn't be nearer the real one than the gap without."], "caution": "Some of these results are doubtful; see the notes after them.", "values": {"formation_energy_with_its_atom_put_in_its_element_eV": 1.68, "the_same_with_no_atom_moved_eV": 2.19, "element_as": "fcc Ag (space group Fm-3m)", "change_of_net_moment_muB": 1.0}, "structure": {"cell": {"a": 9.72}, "sites": [["Ag", "8a", 0, 0, 0], ["Sb", "8b", 0.25, 0.25, 0.25], ["F", "48e", 0.1039, 0.1361, 0.3118]], "relaxed_in": "r²SCAN", "starting_structure": "a measured one from the Crystallography Open Database"}, "ground_state": {"method": "r²SCAN", "program": "dft", "energy_above_hull_meV_per_atom": 0, "magnetic_order": "none"}, "notes_on_the_results": {"notes": ["Relaxing moves the nearest atoms: 6 F by 0.09 Å outwards.", "The crystal's gap in r²SCAN is 2.26 eV, and the vacancy leaves 1.0 holes in the valence band or near it. Electrons or holes crowd the band of so small a cell, and an estimate of that, 0.19 eV, has been taken off the energy. Even so, the vacancy's energy can lie 0.5 eV from a lone one's.", "Many real oxides, nitrides and halides trap a hole on one or two anions beside a cation's vacancy, and a functional without exact exchange tends to spread it. So such a vacancy's empty levels may lie much deeper in the gap, and nothing here shows that it is a shallow acceptor.", "A learned potential (PET-OMat) gave DFT its first guess, and found no other low minimum by pushing the atoms around this vacancy.", "The remaining notes are on the crystal's structure and ground state.", "Learned potentials relaxed some other structures of this formula and put them higher, and DFT didn't calculate them, so one may still be lower.", "The ground state's band edges weren't searched for again with spin–orbit coupling, so its gap with that may be too wide."]}, "run_times": {"this_property": ["The learned potential PET-OMat, relaxations of a supercell with a vacancy (127 atoms, 1 defect position): 2.1 min on 16 vCPUs (Intel Xeon).", "r²SCAN relaxation in a fixed cell, 3 runs (4 k-points): from 27 s (127 atoms, 4 steps) to 84 s (127 atoms, spin-polarised, 2 steps) on 16 vCPUs (Intel Xeon), summing to 2.4 min.", "r²SCAN single point, 5 runs: from 34 s (128 atoms, 2×2×2 k-mesh) to 3.6 min (127 atoms, 2×2×2 k-mesh, spin-polarised) on 16 vCPUs (Intel Xeon), summing to 6.7 min.", "r²SCAN single point, 2 runs (32 atoms): 19 s (32 k-points) and 20 s (16 k-points) on 4 vCPUs (Intel Xeon).", "Together these used 3.0 vCPU-hours.", "Its runs, timed or not, include those on the perfect crystal, but not any shared ones behind its element's energy."]}}